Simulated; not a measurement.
{"material": "amorphous SiO₂/largely crystalline HfO₂ with an oxide layer of 75% Ac and 25% Eu", "family": "dipole layers between amorphous silica and largely crystalline hafnia", "design": {"dopant": "Eu", "codopant": "Ac", "share": 75}, "added_cations_1e14_per_cm2": {"Ac": 5.44, "Eu": 1.81}, "method": "Learned potentials made this structure. NEP89 quenched the two films, and PET-MAD relaxed them, and then, with every mass set to 25 u, melted the middle of the stack at 5000 K, held it at 3200 K for 4.5 ps, cooled it to 1400 K in 9 ps and then to 100 K, and relaxed it. r²SCAN in VASP at 420 eV (PAW, Γ point, dipole correction) then relaxed it for up to 12 steps, towards 0.12 eV/Å. Atoms tagged 0 stayed where the potentials put them, and those tagged 2 moved as one body. A threshold shift is the vacuum step of a blank, which is the same stack with a layer of HfO₂, less this stack's. The learned potential is poor for open 4f shells, so it melted Y in place of Eu, and only the DFT relaxation tells the two apart. There Eu is trivalent, with its 4f electrons held in the core, so their levels are left out of the gap. Our DFT code has no PAW file of Eu, Gd or Yb with 4f in the core, so VASP calculated these cells. The undoped ones are our DFT code's.", "check_against_measurements": "This method missed its check: for six elements, differences between mean shifts were 0.32 V off, where 0.25 was allowed and predicting no change gives 0.44. That supports a large change's direction, and not its size. The other quantities are unchecked. No measured shift was compared for Ac. No measured shift was compared for Eu.", "limits": "There is no silicon channel, gate metal or fixed charge, and the layer was put at the interface by hand. The potentials have no explicit long-range electrostatics. PET-MAD's energies favour large dipoles more than r²SCAN's do, so it probably exaggerates differences between layers. The slab's free faces can set its gap. The melt's height is fixed by an assumed volume for each oxide, which the added thickness mostly repeats.", "note": "This is one small glass. Its step scatters from glass to glass by 0.6 to 1.2 V, depending on the layer, so only the mean of many is a prediction. A state's shares are of its weight inside VASP's PAW spheres, and another division would give other shares.", "zero_of_the_shifts": "The blank only adds HfO₂ to HfO₂, which should shift nothing, yet its vacuum step lies 0.26 ± 0.05 V from that of the stack with no layer, for an unknown cause. So the zero of these shifts is unsure by about that much, and those from the blank were mostly more negative than the measured ones.", "threshold_shift_of_all_cells_V": {"mean": -0.591, "standard_error": 0.068, "cells": 127, "mean_from_the_stack_with_no_layer": -0.326}, "r2SCAN": {"vacuum_step_hafnia_less_silica_eV": -1.592, "slab_gap_eV": 4.165, "highest_filled_state_shares": {"Si": 0.0, "O": 0.98, "Hf": 0.0, "Ac": 0.0, "Eu": 0.02}, "lowest_empty_state_shares": {"Si": 0.0, "O": 0.15, "Hf": 0.85, "Ac": 0.0, "Eu": 0.0}, "threshold_shift_V": -0.249, "largest_force_left_eV_per_angstrom": 0.507, "dopants": {"Ac": {"effective_coordination_number": 6.59, "oxygen_bond_angstrom": 2.606, "share_of_its_oxygens_on_Si": 0.38, "share_of_its_oxygens_on_Hf": 0.76}, "Eu": {"effective_coordination_number": 5.44, "oxygen_bond_angstrom": 2.333, "share_of_its_oxygens_on_Si": 0.64, "share_of_its_oxygens_on_Hf": 0.45}}, "Si_O_Si_bridges": 40, "oxygens_on_one_Si": 16, "O_O_bonds": 0}, "structure_from_the_learned_potentials": {"cell_angstrom": [10.5, 10.5, 30.0], "elements": "Si O O O O Si Si O O O Si O Si O O Si Si O Si Si O O O O O O O Si O O Si O O O O O O O Si O Si Si O O Si O Si O O O O Si O O O O Si O O O Si O O Si O O Si O O Si Si Si O O O O Hf O O Hf Hf O O O O O Hf O O O O O Hf O O O Hf O O O O O O Hf O O Hf Hf Hf O O O O O Hf O O Hf Hf Hf O O Hf O O Hf O O O O Hf Hf O O Hf O Hf O Hf Hf O Hf Hf O Ac O O O O O Eu Ac O O O Ac Ac O O O Ac Ac Eu O", "tags": "11111010010010001101010101001101001111001001101010010010000111100101101111211121121112111212112221221111212212122111111222222121212211222212222211111111111111111111", "positions_angstrom": [[0.162, 4.479, 10.884], [0.639, 8.288, 11.714], [3.313, 9.51, 10.989], [2.284, 9.333, 16.418], [6.283, 8.746, 14.292], [1.683, 9.349, 6.078], [9.218, 6.784, 9.77], [3.358, 4.165, 8.674], [4.925, 0.256, 5.836], [9.689, 5.784, 10.949], [9.61, 0.079, 6.263], [5.833, 0.377, 8.303], [6.827, 3.259, 12.518], [0.012, 7.313, 8.955], [5.95, 8.423, 5.506], [5.747, 9.278, 8.573], [8.504, 2.602, 10.118], [2.095, 0.767, 14.736], [7.364, 8.308, 6.351], [9.519, 8.351, 12.024], [2.105, 6.207, 7.922], [2.208, 3.162, 14.157], [8.967, 1.576, 6.085], [0.422, 3.889, 12.314], [4.511, 8.769, 7.627], [5.483, 8.642, 10.03], [7.072, 8.589, 7.934], [4.584, 9.181, 6.033], [8.835, 1.351, 11.084], [2.15, 1.14, 12.198], [1.116, 0.447, 8.383], [5.56, 4.102, 13.055], [8.209, 4.13, 6.775], [3.106, 8.949, 5.355], [9.783, 7.24, 13.347], [1.876, 6.2, 13.225], [7.272, 3.407, 10.921], [8.631, 7.993, 10.721], [8.014, 2.541, 7.007], [8.266, 6.064, 8.675], [0.974, 7.475, 13.112], [0.682, 6.831, 7.55], [0.907, 7.991, 6.472], [9.457, 9.603, 19.044], [4.152, 8.099, 10.807], [1.533, 2.036, 8.368], [1.557, 1.791, 13.556], [8.243, 2.182, 8.579], [1.565, 4.958, 10.249], [2.145, 10.183, 7.39], [6.48, 2.259, 6.599], [2.586, 0.465, 10.776], [10.131, 0.107, 7.82], [10.202, 5.732, 6.894], [8.943, 9.606, 12.833], [7.892, 6.78, 6.181], [8.597, 5.654, 7.125], [3.987, 2.076, 7.408], [8.492, 9.428, 5.943], [9.853, 3.486, 9.914], [2.358, 9.688, 14.874], [3.525, 6.731, 10.078], [8.233, 3.374, 13.403], [5.31, 1.259, 7.04], [0.48, 10.253, 5.384], [3.419, 1.648, 9.973], [3.064, 2.584, 8.606], [1.263, 0.046, 9.933], [6.327, 7.697, 19.817], [2.675, 5.5, 9.241], [5.92, 7.862, 18.24], [4.844, 8.16, 13.9], [7.546, 2.468, 20.668], [8.826, 5.718, 15.752], [1.988, 9.156, 22.831], [0.074, 7.606, 17.265], [8.877, 1.697, 16.522], [5.648, 4.082, 19.291], [8.986, 9.156, 22.83], [5.444, 2.4, 20.433], [2.202, 8.612, 20.692], [3.738, 8.829, 24.644], [4.109, 4.44, 16.012], [2.334, 8.96, 18.765], [3.372, 2.36, 19.974], [1.983, 1.183, 22.63], [1.886, 5.637, 20.38], [10.37, 2.404, 20.41], [3.72, 4.832, 21.042], [5.487, 3.904, 22.83], [1.685, 5.174, 18.474], [8.988, 3.908, 22.833], [3.825, 0.144, 18.543], [8.904, 4.905, 18.621], [3.736, 1.137, 24.584], [0.236, 6.389, 24.594], [3.738, 10.268, 23.113], [1.202, 5.325, 15.856], [7.237, 6.388, 24.589], [1.988, 3.907, 22.828], [1.641, 0.875, 18.55], [7.579, 10.059, 21.029], [3.299, 10.344, 20.832], [5.341, 5.867, 20.317], [0.24, 3.578, 24.643], [8.669, 1.593, 18.421], [5.487, 7.683, 24.22], [0.236, 10.27, 23.114], [10.2, 5.617, 17.157], [7.236, 3.578, 24.645], [5.516, 0.894, 19.297], [0.236, 8.831, 24.643], [8.985, 1.184, 22.633], [0.121, 4.911, 21.039], [8.643, 1.122, 13.031], [7.312, 5.286, 20.992], [6.572, 1.639, 12.855], [8.911, 0.787, 20.248], [8.899, 3.951, 20.366], [8.986, 7.684, 24.22], [8.988, 6.435, 22.636], [3.738, 6.387, 24.592], [5.486, 2.432, 24.219], [5.484, 1.183, 22.633], [0.236, 1.137, 24.586], [1.684, 1.479, 20.533], [7.235, 8.829, 24.644], [0.419, 10.304, 21.011], [5.485, 6.431, 22.636], [10.04, 10.456, 16.384], [8.987, 2.432, 24.219], [1.986, 7.685, 24.223], [10.145, 3.236, 16.301], [3.459, 7.138, 20.342], [0.237, 5.022, 23.12], [5.488, 9.154, 22.827], [3.738, 5.021, 23.118], [7.238, 1.136, 24.59], [0.539, 9.595, 17.841], [7.238, 5.019, 23.118], [1.986, 6.435, 22.639], [1.987, 2.432, 24.215], [7.238, 10.27, 23.116], [3.737, 3.578, 24.643], [2.902, 6.958, 16.949], [1.342, 8.648, 14.179], [10.44, 1.758, 13.758], [4.904, 9.037, 17.81], [4.577, 7.68, 12.343], [0.709, 7.349, 20.308], [3.659, 4.94, 13.875], [5.608, 0.961, 15.04], [4.006, 1.275, 16.934], [4.341, 6.926, 14.828], [7.962, 0.5, 14.97], [8.503, 8.482, 15.37], [8.682, 7.832, 20.498], [5.05, 6.418, 18.193], [7.002, 2.542, 16.27], [3.862, 9.476, 14.244], [6.478, 4.703, 16.896], [2.292, 3.005, 16.815], [10.161, 4.333, 14.228], [7.177, 7.678, 17.269]]}, "structure_after_r2SCAN": {"cell_angstrom": [10.5, 10.5, 30.0], "elements": "Si O O O O Si Si O O O Si O Si O O Si Si O Si Si O O O O O O O Si O O Si O O O O O O O Si O Si Si O O Si O Si O O O O Si O O O O Si O O O Si O O Si O O Si O O Si Si Si O O O O Hf O O Hf Hf O O O O O Hf O O O O O Hf O O O Hf O O O O O O Hf O O Hf Hf Hf O O O O O Hf O O Hf Hf Hf O O Hf O O Hf O O O O Hf Hf O O Hf O Hf O Hf Hf O Hf Hf O Ac O O O O O Eu Ac O O O Ac Ac O O O Ac Ac Eu O", "tags": "11111010010010001101010101001101001111001001101010010010000111100101101111211121121112111212112221221111212212122111111222222121212211222212222211111111111111111111", "positions_angstrom": [[0.186, 4.41, 10.847], [0.645, 8.191, 11.621], [3.341, 9.432, 10.939], [2.333, 8.983, 16.353], [6.344, 8.62, 14.348], [1.683, 9.349, 6.078], [9.228, 6.745, 9.77], [3.358, 4.165, 8.674], [4.925, 0.256, 5.836], [9.685, 5.695, 10.907], [9.61, 0.079, 6.263], [5.833, 0.377, 8.303], [6.898, 3.103, 12.528], [0.012, 7.313, 8.955], [5.95, 8.423, 5.506], [5.747, 9.278, 8.573], [8.548, 2.5, 10.13], [2.132, 0.578, 14.786], [7.364, 8.308, 6.351], [9.541, 8.257, 11.994], [2.105, 6.207, 7.922], [2.237, 2.979, 14.164], [8.967, 1.576, 6.085], [0.54, 3.804, 12.244], [4.511, 8.769, 7.627], [5.52, 8.613, 10.017], [7.072, 8.589, 7.934], [4.584, 9.181, 6.033], [8.889, 1.242, 11.082], [2.273, 0.99, 12.221], [1.116, 0.447, 8.383], [5.648, 3.964, 13.055], [8.209, 4.13, 6.775], [3.106, 8.949, 5.355], [9.829, 7.114, 13.278], [1.959, 6.147, 13.114], [7.312, 3.278, 10.931], [8.611, 7.922, 10.72], [8.014, 2.541, 7.007], [8.266, 6.064, 8.675], [1.009, 7.382, 13.016], [0.682, 6.831, 7.55], [0.907, 7.991, 6.472], [9.586, 9.389, 18.988], [4.208, 8.039, 10.801], [1.533, 2.036, 8.368], [1.636, 1.589, 13.57], [8.243, 2.182, 8.579], [1.55, 4.959, 10.208], [2.145, 10.183, 7.39], [6.48, 2.259, 6.599], [2.633, 0.395, 10.753], [10.131, 0.107, 7.82], [10.202, 5.732, 6.894], [8.981, 9.49, 12.832], [7.892, 6.78, 6.181], [8.597, 5.654, 7.125], [3.987, 2.076, 7.408], [8.492, 9.428, 5.943], [9.891, 3.387, 9.905], [2.4, 9.484, 14.849], [3.564, 6.686, 10.069], [8.312, 3.213, 13.396], [5.31, 1.259, 7.04], [0.48, 10.253, 5.384], [3.428, 1.619, 9.96], [3.064, 2.584, 8.606], [1.28, 0.031, 9.926], [6.497, 7.238, 19.877], [2.675, 5.5, 9.241], [6.134, 7.512, 18.3], [4.914, 8.023, 13.9], [7.715, 1.982, 20.763], [8.976, 5.52, 15.738], [2.212, 8.567, 22.742], [0.197, 7.318, 17.365], [9.069, 1.486, 16.651], [5.847, 3.63, 19.229], [9.21, 8.567, 22.74], [5.687, 1.987, 20.365], [2.425, 8.129, 20.593], [3.962, 8.24, 24.554], [4.264, 4.174, 15.944], [2.482, 8.6, 18.718], [3.611, 1.776, 19.942], [2.208, 0.594, 22.54], [2.077, 5.14, 20.324], [10.622, 1.876, 20.585], [3.931, 4.334, 20.97], [5.711, 3.315, 22.74], [1.835, 4.723, 18.419], [9.212, 3.318, 22.744], [4.038, -0.172, 18.575], [9.127, 4.686, 18.606], [3.961, 0.548, 24.494], [0.46, 5.8, 24.505], [3.963, 9.679, 23.024], [1.391, 5.145, 15.813], [7.461, 5.798, 24.5], [2.212, 3.318, 22.739], [1.81, 0.494, 18.545], [7.784, 9.556, 20.984], [3.589, 9.789, 20.815], [5.573, 5.373, 20.249], [0.464, 2.989, 24.554], [9.052, 1.753, 18.637], [5.711, 7.094, 24.13], [0.46, 9.681, 23.025], [10.374, 5.338, 17.111], [7.46, 2.989, 24.556], [5.804, 0.52, 19.183], [0.46, 8.242, 24.553], [9.209, 0.595, 22.544], [0.316, 4.375, 20.935], [8.709, 0.971, 13.041], [7.534, 4.724, 20.913], [6.66, 1.475, 12.865], [9.084, 0.363, 20.304], [9.109, 3.395, 20.14], [9.21, 7.095, 24.131], [9.212, 5.846, 22.546], [3.962, 5.798, 24.502], [5.71, 1.843, 24.13], [5.709, 0.594, 22.544], [0.461, 0.548, 24.497], [1.873, 0.977, 20.527], [7.459, 8.24, 24.555], [0.705, 9.73, 20.945], [5.709, 5.842, 22.547], [10.175, 10.249, 16.456], [9.211, 1.843, 24.13], [2.21, 7.096, 24.134], [10.298, 3.0, 16.302], [3.626, 6.619, 20.178], [0.462, 4.433, 23.031], [5.712, 8.565, 22.738], [3.962, 4.432, 23.029], [7.462, 0.547, 24.501], [0.711, 9.298, 17.827], [7.462, 4.43, 23.028], [2.21, 5.846, 22.549], [2.211, 1.843, 24.126], [7.462, 9.681, 23.027], [3.961, 2.989, 24.554], [3.111, 6.659, 17.029], [1.317, 8.6, 14.055], [10.524, 1.608, 13.679], [5.04, 8.64, 17.914], [4.676, 7.619, 12.32], [0.939, 6.85, 20.281], [3.695, 4.774, 13.825], [5.774, 0.699, 15.087], [4.129, 0.894, 16.932], [4.419, 6.77, 14.807], [8.163, 0.336, 14.997], [8.68, 8.299, 15.355], [8.937, 7.304, 20.31], [5.332, 6.035, 18.134], [7.23, 2.267, 16.396], [3.906, 9.323, 14.218], [6.683, 4.487, 16.728], [2.452, 2.732, 16.79], [10.305, 4.148, 14.211], [7.435, 7.484, 17.365]]}, "run_times": ["melt and quench of 2 cells with the learned potential PET-MAD, 64 runs (164 atoms): 3,180 to 7,196 s each on 4 vCPUs (AMD EPYC).", "r²SCAN relaxation in VASP, 128 runs (164 atoms): 1,221 to 12,076 s each on 16 vCPUs (AMD EPYC, Intel Xeon).", "HSE06 single point in VASP, 4 runs (164 atoms): 1,514 to 2,201 s each on 16 vCPUs (AMD EPYC)."]}